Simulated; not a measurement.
{"formula": "Ca6PtTe2", "space_group": "P-62m", "property": "plasma frequency and Fermi velocity", "method": {"name": "r²SCAN+rVV10", "program": "The DFT code and BoltzTraP2 26.3.1", "known_error": "In our tests on 28 metals, its plasma frequencies missed the measured ones by 13% in the median and were mostly too high, most of all in the magnets Fe and FeSn, at 1.7 and 2.6 times the measured."}, "notes": ["BoltzTraP2 interpolated the bands from 204 irreducible k-points. The sums over the Fermi surface are at 300 K, without spin–orbit coupling, averaged over magnetic domains. The plasma frequency is Drude's, unscreened. All electrons are taken to have one mean free path λ, which isn't calculated. Correlations that make electrons heavier are left out.", "These are the figures of the magnetic order that is given, and can change much with that order."], "caution": "The crystal's structure or ground state is in some doubt; see the notes after the results.", "values": {"plasma_frequency_eV": 0.97, "rms_fermi_velocity_1e5_m_per_s": 1.53, "resistivity_times_mean_free_path_1e-16_ohm_m2": 88.2, "lowest_plasma_frequency_eV": 0.92, "highest_plasma_frequency_eV": 0.99, "resistivity_times_mean_free_path_along_best_axis_1e-16_ohm_m2": 83.7, "resistivity_times_mean_free_path_along_worst_axis_1e-16_ohm_m2": 98.8}, "structure": {"cell": {"a": 8.343, "c": 4.422}, "sites": [["Ca", "3f", 0.3873, 0, 0], ["Ca", "3g", 0.7605, 0, 0.5], ["Pt", "1a", 0, 0, 0], ["Te", "2d", "1/3", "2/3", 0.5]], "relaxed_in": "r²SCAN+rVV10", "starting_structure": "a calculated one from the Alexandria database"}, "ground_state": {"method": "r²SCAN+rVV10", "program": "dft", "energy_above_hull_meV_per_atom": 104, "magnetic_order": "antiferromagnetic"}, "notes_on_the_results": {"notes": ["The plasma frequency is 0.99 eV in the ab plane and 0.92 along c, with a root mean square of 0.97. On their own k-mesh, these sums have 0.45 states per eV and atom at the Fermi level.", "The resistivity times λ is 83.7 × 10⁻¹⁶ Ω m² in the ab plane and 98.8 along c, with a harmonic mean of 88.2.", "The remaining notes are on the crystal's structure and ground state.", "Only some starts reach its moments, and DFT often gives such a metal moments that the real one lacks, so this one's may not be real.", "In its magnetic order, a distortion shifts atoms by up to 0.03 Å, which is averaged out in the structure that is given."]}, "run_times": {"this_property": ["r²SCAN+rVV10 single point with band energies, 5 runs (18 atoms, 198 k-points, spin-polarised): from 84 s (bands at 40 k-points) to 2.8 min (bands at 320 k-points) on 16 vCPUs, summing to 11 min.", "BoltzTraP2, band interpolation and Boltzmann transport, 3 runs (18 atoms): from 2 s (16 bands, 204 irreducible k-points) to 3 s (16 bands, 84 irreducible k-points) on 4 vCPUs (AMD EPYC), summing to 8 s.", "Together these used 2.9 vCPU-hours."]}}